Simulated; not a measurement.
{"formula": "Sr2YRh4Sn3", "space_group": "P-4m2", "property": "surface energy and work function", "of": {"face": "(1 0 1)", "terminations": ["Sr, with RhSn at 0.97 Å beneath it as cut", "Sr, with YRh at 0.97 Å beneath it as cut"]}, "method": {"name": "r²SCAN on a slab", "program": "dft", "known_error": "In our r²SCAN tests, work functions were 0.2 eV too low on average and up to 0.7 (37 faces of 16 crystals), and five elements' mean surface energies within 21% of measurement; compounds' are untested."}, "notes": ["The surface stress is rough: in our test on one face of a metal, it went from 0.8 to 1.9 N/m with the mesh and the thickness.", "The cut parts a slightly buckled plane of atoms, and a face that ends in the whole plane can have very different values.", "The slab's two sides differ, so its energy and stress are their means, and any pair of numbers is in the order of the terminations.", "The slab is bare and stoichiometric. A learned potential (PET-OMat) chose its cut and starting positions, from which r²SCAN relaxed it, with its middle held. A reconstruction may have been missed, and no other thickness was tried.", "The values leave out spin–orbit coupling."], "structure": {"cell": {"a": 4.485, "c": 11.36}, "sites": [["Sr", "2g", 0, 0.5, 0.267], ["Y", "1a", 0, 0, 0], ["Rh", "1c", 0.5, 0.5, 0.5], ["Rh", "1d", 0, 0, 0.5], ["Rh", "2g", 0, 0.5, 0.8575], ["Sn", "1b", 0.5, 0.5, 0], ["Sn", "2g", 0, 0.5, 0.6214]], "relaxed_in": "r²SCAN", "starting_structure": "a calculated one from the Alexandria database", "slab": {"atoms": 30, "thickness_A": 12.5, "surface_cell": {"a": 4.48, "b": 12.21, "gamma": 90.0}}}, "values": {"mean_surface_energy_J_per_m2": 1.09, "work_function_eV": [3.13, 2.61], "mean_tensile_surface_stress_averaged_over_directions_N_per_m": 1.2, "outer_atoms_move_out_from_slab_middle_A": [{"Sr": -0.2}, {"Sr": -0.13}]}, "ground_state": {"method": "r²SCAN", "program": "dft", "energy_above_hull_meV_per_atom": 19, "magnetic_order": "none"}, "notes_on_the_results": {"notes": ["The cut breaks 12.8 Sr–Sn (3.42 to 3.77 Å), 11.0 Sr–Rh (3.47 Å), 5.5 Rh–Sn (2.63 to 2.77 Å), 5.5 Sr–Y (3.77 Å), 3.7 Rh–Rh (3.17 Å), 3.7 Y–Sn (3.17 Å) and 1.8 Y–Rh (2.77 Å) bonds per nm², for the two new faces together.", "Another cut of this face gives 1.08 J/m², as the mean of its two sides."]}, "run_times": {"this_property": ["The learned potential PET-OMat, first guess at the structure, which DFT may not use (10 atoms): 13 s on 4 vCPUs (AMD EPYC).", "The learned potential PET-OMat, screening and relaxations of candidate slabs, 3 runs (at most 112 atoms): from 34 s (1 face) to 4.6 min (13 faces) on 16 vCPUs, summing to 6.4 min.", "r²SCAN relaxation in a fixed cell, 5 runs (cell with vacuum): from 26 s (10 atoms, 81 k-points, 4 steps) to 3.5 min (30 atoms, 27 k-points, 5 steps) on 16 vCPUs (Intel Xeon), summing to 10 min.", "r²SCAN single point (10 atoms, 169 k-points, cell with vacuum): 91 s on 4 vCPUs (Intel Xeon).", "r²SCAN single point, 9 runs: from 31 s (10 atoms, 1,014 k-points) to 3.9 min (60 atoms, 35 k-points, cell with vacuum) on 16 vCPUs, summing to 14 min.", "Together these used 8.3 vCPU-hours.", "These runs were for 5 cuts of its faces together."]}}